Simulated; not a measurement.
{"formula": "Ge3SiO8", "space_group": "P3_221", "property": "dielectric response", "method": {"name": "r²SCAN perturbation theory, at 0 K", "program": "dft", "known_error": "In our tests against measurements, in r²SCAN, electronic permittivities of main-group and closed-shell compounds were typically 4% too high (65 crystals), and static ones under 20 were 4% off (85, mostly measured at room temperature)."}, "notes": ["The indices and the reflectance, at normal incidence, hold well below the gap and above the vibrations, and the polarisability is by Clausius and Mossotti's relation. A single permittivity is a mean over directions, and the single index and the reflectance follow from the mean electronic permittivity. The principal indices are listed lowest first, and the birefringence is their spread.", "Tensors have x along a and y in the plane of a and b, and a Born tensor is that of the atom at its site's listed position, with a row for each direction of the field. An element's sites are numbered in the structure's order.", "The listed frequencies are harmonic, at Γ and transverse, with each degenerate set given once. Stability away from Γ wasn't calculated.", "The static permittivity is for a cell that keeps its shape, so it leaves out any part from a piezoelectric strain.", "The remaining notes are on the crystal's structure and ground state.", "The gap in r²SCAN is typically 20 to 30% too narrow, by our tests."], "structure": {"cell": {"a": 9.944, "c": 5.6}, "sites": [["Ge", "3a", 0.2703, 0, "2/3"], ["Ge", "6c", 0.2274, 0.73, 0.0142], ["Si", "3a", 0.7774, 0, "2/3"], ["O", "6c", 0.0523, 0.7101, 0.109], ["O", "6c", 0.0579, 0.1987, 0.0944], ["O", "6c", 0.1476, 0.4494, 0.4339], ["O", "6c", 0.1943, 0.5485, 0.9233]], "relaxed_in": "r²SCAN", "starting_structure": "an ordered model of a disordered alloy, made by putting other elements into a structure from the Materials Project or the Crystallography Open Database and relaxing it with the learned potential PET-OMat"}, "values": {"static_permittivity": 5.55, "electronic_permittivity": 2.79, "ionic_permittivity": 2.76, "refractive_index": 1.67, "principal_refractive_indices": [1.662, 1.662, 1.684], "birefringence": 0.022, "reflectance_below_the_gap": 0.063, "electronic_polarisability_Å3_per_formula_unit": 14.2, "static_permittivity_tensor": [[5.47, 0, 0], [0, 5.47, 0], [0, 0, 5.7]], "electronic_permittivity_tensor": [[2.76, 0, 0], [0, 2.76, 0], [0, 0, 2.84]], "born_charges_e": [{"site": "Ge1", "mean": 3.47, "tensor": [[3.09, 0, 0], [0, 3.81, 0.4], [0, -0.37, 3.52]]}, {"site": "Ge2", "mean": 3.39, "tensor": [[3.39, -0.29, 0.48], [-0.18, 3.21, -0.34], [-0.32, 0.31, 3.56]]}, {"site": "Si", "mean": 3.47, "tensor": [[3.05, 0, 0], [0, 3.78, 0.7], [0, -0.54, 3.59]]}, {"site": "O1", "mean": -1.74, "tensor": [[-2.27, 0.18, 0.85], [0, -1.11, -0.06], [0.73, -0.25, -1.82]]}, {"site": "O2", "mean": -1.76, "tensor": [[-2.43, 0.07, 0.7], [0.1, -1.11, -0.1], [0.82, -0.16, -1.76]]}, {"site": "O3", "mean": -1.68, "tensor": [[-1.43, -0.52, -0.48], [-0.59, -1.84, -0.66], [-0.52, -0.57, -1.78]]}, {"site": "O4", "mean": -1.68, "tensor": [[-1.39, 0.47, 0.42], [0.54, -1.88, -0.6], [0.54, -0.55, -1.76]]}], "infrared_active_frequencies_cm-1": [59, 64, 102, 114, 120, 122, 126, 129, 130, 157, 158, 183, 220, 228, 231, 233, 243, 254, 258, 276, 291, 302, 315, 317, 363, 370, 381, 403, 411, 467, 472, 520, 525, 541, 560, 573, 626, 632, 655, 671, 672, 852, 866, 884, 889, 918, 922, 975, 1010, 1020, 1024, 1035, 1061], "permittivity_that_each_adds": [0.0, 0.0, 0.0, 0.0, 0.0, 0.0, 0.04, 0.01, 0.01, 0.0, 0.01, 0.0, 0.18, 0.04, 0.04, 0.04, 0.19, 0.23, 0.13, 0.26, 0.01, 0.11, 0.0, 0.03, 0.03, 0.22, 0.0, 0.1, 0.06, 0.0, 0.0, 0.01, 0.07, 0.13, 0.05, 0.0, 0.04, 0.0, 0.01, 0.04, 0.01, 0.09, 0.06, 0.22, 0.09, 0.01, 0.03, 0.04, 0.09, 0.0, 0.0, 0.04, 0.02], "other_optical_frequencies_cm-1": [98, 144, 175, 192, 233, 264, 273, 329, 376, 443, 513, 558, 679, 867, 914, 1029, 1045], "highest_polar_longitudinal_frequency_cm-1": 1090}, "ground_state": {"method": "r²SCAN", "program": "dft", "energy_above_hull_meV_per_atom": 51, "magnetic_order": "none"}, "notes_on_the_results": {"notes": ["Of the 2.76 that the ions add to the mean permittivity, 0.26 comes from the vibration at 276 cm⁻¹ (kinetic energy 61% O and 36% Ge), 0.23 from that at 254 cm⁻¹ (67% O and 33% Ge) and 0.22 from that at 370 cm⁻¹ (71% O, 15% Ge and 14% Si). The lowest vibration that adds 0.1 or more is at 220 cm⁻¹ (73% O and 17% Ge), and adds 0.18. The polar vibrations' mean frequency, weighted by what each adds and taken over inverse squares, is 334 cm⁻¹. That leaves out those under 220 cm⁻¹, which together add only 0.07.", "The lowest optical vibration's kinetic energy is 56% Ge and 40% O, and the highest one's 74% O and 24% Si."]}, "run_times": {"this_property": ["r²SCAN DFPT Γ-point phonons, permittivity and Born charges with their ground state (36 atoms, 36 k-points, 36-point k-mesh for the density and further k-points of its own for the field's response): 3.3 min on 16 vCPUs (AMD EPYC)."]}}